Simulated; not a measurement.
{"formula": "Sr5Ge2N6", "space_group": "C2/c", "property": "Seebeck coefficient against doping and temperature", "of": {"carriers": "electrons"}, "method": {"name": "Boltzmann equation at a constant relaxation time, on HSE06's bands with spin–orbit coupling, as our own script fitted them to its levels and r²SCAN's", "program": "The DFT code and BoltzTraP2 26.3.1", "known_error": "In our only tests with gaps over 1 eV in r²SCAN, on three oxides and TiCoSb, whose gaps reach 2.2 eV, it fell short of all 14 measured coefficients, typically by a third. Our checks add no k-points between the lines that a note describes, so a value can occasionally be off by several times what they show, above all where many bands cross near an edge, as in a supercell."}, "notes": ["Each mass is that of one parabolic band with as many electrons and the same conductivity or Seebeck coefficient.", "The values without an axis are for grains of all orientations side by side. In so low a symmetry the axes are the conductivity's principal ones, which are found anew at each doping and temperature.", "While one sign of carrier conducts, the coefficient depends on how the relaxation time changes with energy, and not on its length. The second set of values has scattering in proportion to the density of states, which in doped crystals missed measurements by more, nearly always falling short, and sometimes had the wrong sign.", "The highest power factor is sought among the dopings of 10¹⁷ to 10²¹ per cm³ that give the coefficient the carriers' own sign, and leave the Fermi level within 0.5 eV of the gap.", "Doping only moves the Fermi level in the static crystal's bands, which is crude at 10²¹ per cm³. Phonon drag and polarons are left out, and whether the crystal can be so doped or so heated isn't calculated.", "The remaining notes are on the crystal's structure and ground state.", "The gap in r²SCAN is typically 20 to 30% too narrow, by our tests."], "caution": "Some of these results are doubtful; see the notes after them.", "structure": {"cell": {"a": 10.381, "b": 6.556, "c": 13.561, "beta": 100.17}, "sites": [["Sr", "4e", 0, 0.1215, 0.25], ["Sr", "8f", 0.0581, 0.2344, 0.9968], ["Sr", "8f", 0.1553, 0.4122, 0.7155], ["Ge", "8f", 0.223, 0.3746, 0.4239], ["N", "8f", 0.0564, 0.4613, 0.373], ["N", "8f", 0.1484, 0.0435, 0.6483], ["N", "8f", 0.2169, 0.0744, 0.4364]], "relaxed_in": "r²SCAN", "starting_structure": "a calculated one from the Materials Project"}, "values": {"net_doping_per_cm3": [1e+18, 1e+19, 1e+20, 1e+21], "seebeck_coefficient_microvolt_per_K": {"300 K": [-339, -156, -44, null], "600 K": [-430, -238, -85, null], "900 K": [-485, -290, -120, null]}, "seebeck_coefficient_with_scattering_by_density_of_states_microvolt_per_K": {"300 K": [-293, -117, -23, null], "600 K": [-379, -190, -48, null], "900 K": [-430, -236, -73, null]}, "seebeck_coefficient_by_axis_microvolt_per_K": {"best conducting": {"300 K": [-340, -157, -44, null], "600 K": [-431, -239, -86, null], "900 K": [-486, -291, -122, null]}, "second": {"300 K": [-339, -156, -43, null], "600 K": [-429, -237, -83, null], "900 K": [-483, -288, -117, null]}, "third": {"300 K": [-339, -156, -44, null], "600 K": [-430, -238, -85, null], "900 K": [-485, -290, -120, null]}}, "conductivity_over_relaxation_time_1e18_per_ohm_m_s": {"300 K": [0.092, 0.9, 7.9, null], "600 K": [0.087, 0.86, 7.8, null], "900 K": [0.083, 0.82, 7.5, null]}, "conductivity_over_relaxation_time_by_axis_1e18_per_ohm_m_s": {"best conducting": {"300 K": [0.11, 1.0, 9.3, null], "600 K": [0.1, 1.0, 9.1, null], "900 K": [0.097, 0.96, 8.8, null]}, "second": {"300 K": [0.088, 0.86, 7.5, null], "600 K": [0.083, 0.82, 7.3, null], "900 K": [0.079, 0.78, 7.0, null]}, "third": {"300 K": [0.08, 0.79, 7.0, null], "600 K": [0.076, 0.75, 6.8, null], "900 K": [0.073, 0.72, 6.6, null]}}, "fermi_level_above_the_conduction_band_bottom_eV": {"300 K": [-0.03, 0.04, 0.24, null], "600 K": [-0.13, 0.0, 0.23, null], "900 K": [-0.24, -0.05, 0.21, null]}, "conductivity_mass_in_electron_masses": {"300 K": [0.31, 0.31, 0.35, null], "600 K": [0.32, 0.33, 0.36, null], "900 K": [0.34, 0.34, 0.38, null]}, "seebeck_mass_in_electron_masses": {"300 K": [0.3, 0.3, 0.32, null], "600 K": [0.31, 0.31, 0.32, null], "900 K": [0.31, 0.31, 0.32, null]}, "highest_power_factor_over_relaxation_time_1e10_W_per_m_K2_s": {"300 K": 2.2, "600 K": 6.1, "900 K": 11}, "doping_at_that_power_factor_per_cm3": {"300 K": 1e+19, "600 K": 4e+19, "900 K": 7e+19}, "seebeck_coefficient_at_that_power_factor_microvolt_per_K": {"300 K": -131, "600 K": -137, "900 K": -139}, "gap_of_these_bands_eV": 2.51}, "ground_state": {"method": "r²SCAN", "program": "dft", "energy_above_hull_meV_per_atom": 0, "magnetic_order": "none"}, "notes_on_the_results": {"notes": ["The bands are r²SCAN's, corrected by a fit to HSE06's own levels at 34 k-points. Near the edges the fit misses a point that is left out of it by about 3 meV, on average.", "The bands have a gap of 2.51 eV, against a gap of 1.86 eV in r²SCAN with spin–orbit coupling.", "The sums count the calculated bands' states within 1.2 eV of the band edges, with BoltzTraP2's limit on the Fermi function's argument (fd._FD_XMAX) set to 60. For the second set, our script finds the mean squared velocity at each energy in bins of 0.005 meV, on up to eight randomly shifted k-meshes.", "BoltzTraP2 interpolated the bands from 1,317 k-points that symmetry leaves distinct, and misses further points near the edges by about 1 meV. The crystal's lattice planes lie up to 13.3 Å apart, so each k-point near a band edge was put on a line of 16 across the zone, at right angles to those planes. As a check, the sums were repeated with lines of half as many, and with a Fourier series that is smoother from one line to the next, each time with other random shifts. That changes the given tables of Seebeck coefficients and conductivities by 4% or less, with a coefficient's size taken as at least 86 μV/K and at most 500.", "A null Seebeck coefficient at one doping is where the Fermi level would lie over 0.5 eV beyond the gap, which wasn't calculated."]}, "run_times": {"this_property": ["r²SCAN+SOC single point with band energies, 5 runs (26 atoms, 24 k-points): from 15 s (bands at 4 k-points) to 66 s (bands at 53 k-points) on 16 vCPUs (AMD EPYC), summing to 3.6 min.", "Gaussian-process model of a hybrid's correction to the bands, 3 runs: 1 to 2 s each on 4 vCPUs (AMD EPYC), summing to 5 s.", "HSE06+SOC single point with band energies, 4 runs (26 atoms, 9 k-points, light settings): from 81 s (bands at 6 k-points) to 1.9 min (bands at 9 k-points) on 32 vCPUs (AMD EPYC), summing to 6.7 min.", "r²SCAN+SOC single point with band energies, 17 runs (26 atoms, 24 k-points): from 58 s to 5.2 min (both of those: bands at 70 k-points) on 16 vCPUs (Intel Xeon), summing to 55 min.", "BoltzTraP2, band interpolation and Boltzmann transport, 3 runs (26 atoms, 18 bands): from 16 s (665 irreducible k-points) to 31 s (1,317 irreducible k-points) on 4 vCPUs (AMD EPYC), summing to 71 s.", "Together these used 19 vCPU-hours."]}}